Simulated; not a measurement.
{"formula": "Ag6InF12", "space_group": "R-3", "property": "magnetic ordering temperature, exchange couplings and magnons", "method": {"name": "r²SCAN fit to collinear orders' energies, with a classical Monte Carlo", "program": "The DFT code and UppASD 6.0.2", "known_error": "Our tests had too few crystals with such spins to give its error."}, "notes": ["These values belong to the calculated collinear order, which may well not be the real one, and another order would have others.", "The couplings are from the energies of collinear orders, with the relaxed crystal held. 23 runs were made, in cells of up to 38 atoms. The k-meshes have 36 to 81 points.", "The Curie–Weiss temperature is much rougher than an ordering temperature, and can have the wrong sign where couplings compete.", "A coupling's neighbours are the number of such pairs that an atom of its first site has, on average.", "With the same couplings, quantum spins S would have mean-field and Curie–Weiss temperatures (S + 1)/S times as large as these classical ones.", "The remaining notes are on the crystal's structure and ground state.", "r²SCAN can choose the wrong magnetic order, or give one to a crystal that really has none."], "caution": "The crystal's structure or ground state is in some doubt; see the notes after the results.", "values": {"curie_temperature_K": 88, "mean_field_temperature_K": 178, "curie_weiss_temperature_K": 178, "model_keeps_the_order": true, "magnon_bandwidth_meV": 394, "spin_wave_stiffness_meV_Å2": 227, "exchange_stiffness_pJ_per_m": 0.97, "mean_spins_with_what_they_induce_μB": {"Ag": 0.5}, "chief_couplings": [{"pair": "Ag–Ag", "distance_Å": 3.71, "neighbours": 1, "J_meV": 4.2}, {"pair": "Ag–Ag", "distance_Å": 3.71, "neighbours": 2, "J_meV": 2.5}, {"pair": "Ag–Ag", "distance_Å": 3.76, "neighbours": 2, "J_meV": 20.1}, {"pair": "Ag–Ag", "distance_Å": 6.49, "neighbours": 2, "J_meV": -1.6}]}, "structure": {"cell": {"a": 10.173, "c": 9.447}, "sites": [["Ag", "18f", 0.0419, 0.2528, 0.6503], ["In", "3a", 0, 0, 0], ["F", "18f", 0.0141, 0.2287, 0.3984], ["F", "18f", 0.0386, 0.188, 0.8814]], "relaxed_in": "r²SCAN", "starting_structure": "a calculated one from the Alexandria database"}, "ground_state": {"method": "r²SCAN", "program": "dft", "energy_above_hull_meV_per_atom": 9, "magnetic_order": "ferromagnetic"}, "notes_on_the_results": {"notes": ["They are fitted to E = −Σ J e·e over pairs of unit vectors, so a positive J favours parallel spins. There are 16 couplings, out to 6.7 Å, which take in those of longer bonds. Of the couplings, 12 are too small to tell from none, and taken as none. The fit misses the energies by 1.2 meV per spin, where those energies span 50 meV per spin. With only 7 of the couplings it misses by 1.6, so the others may be standing in for something else, and the results are rough. Divalent silver is like divalent copper, for which KCuF₃ came out over four times too warm, and it has hardly been tested here.", "All of one atom's couplings add up to: Ag +46.1 meV.", "In the model this order is stable against every small turn, so no spiral, canting or other order lies lower.", "The magnons are from linear spin-wave theory without anisotropy. Their stiffness is the geometric mean of three principal values that run from 88 to 370 meV Å².", "The remaining notes are on the crystal's structure and ground state.", "Without a U, the gap in r²SCAN of a compound with moments on an open d shell can be several times too narrow."]}, "run_times": {"this_property": ["r²SCAN single point, 23 runs (spin-polarised): from 10 s (19 atoms, 81 k-points) to 95 s (38 atoms, 40 k-points) on 16 vCPUs (AMD EPYC), summing to 13 min.", "UppASD, classical Heisenberg Monte Carlo temperature scan with the model's ground state and spin waves (6 spins and 21 couplings per cell, supercells of some thousands of spins): 17 s on 16 vCPUs (AMD EPYC).", "Together these used 3.4 vCPU-hours."]}}